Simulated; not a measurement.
{"formula": "MgMnB4", "space_group": "Cmmm", "property": "orbital make-up of the electronic states", "method": {"name": "r²SCAN, with Löwdin's projections of the states", "program": "our DFT code", "known_error": "In our tests on 61 crystals, our DFT code and VASP agreed within 0.05 eV on a centre and 1 point on a share nine times in ten, but another choice of orbitals often changes a share by 10 to 60% of itself, and typically moves a centre by 0.1 eV, or by 0.3 for an early metal's d and 0.7 for a metal's p."}, "notes": ["Our DFT code projects the states on free atoms' orbitals, made orthogonal by Löwdin's method, and our own script averages over energy, so counts and shares are approximate.", "A shell's centre is the mean energy of the middle 80% of its filled states, over all its element's atoms, and its marks are the means around their 10% and 90% points. Its count includes its share of the bonds, so a formally empty shell has one too.", "Energies are from the Fermi level, and states are counted down to −12 eV, or −17 for B 2p. A shell may have gaps between its marks, so its centre is a mean and needn't be a level. Weight in a distant band can pull a mark far out, and the centre too.", "Densities of states are of both spins, and are converged to about 5%, except beside narrow peaks and in dips. Those at the Fermi level are averaged over about 0.1 eV, so beside a steep edge they take in its tail.", "The rest of the states lies in shells that aren't named, such as most elements' outer s, or in no orbital, as between the atoms. Most metals' empty p shells aren't projected on, so their neighbours' counts and shares take in part of that weight.", "The remaining notes are on the crystal's structure and ground state.", "r²SCAN can give a metal moments that are too large, or that the real one lacks, and can choose the wrong order."], "caution": "The crystal's structure or ground state is in some doubt; see the notes after the results.", "values": {"filled_shells": {"Mn 3d": {"electrons_per_atom": 5.7, "centre_eV": -3.22, "lower_mark_eV": -6.5, "upper_mark_eV": -1.3}, "B 2p": {"electrons_per_atom": 2.8, "centre_eV": -5.09, "lower_mark_eV": -10.2, "upper_mark_eV": -1.9}}, "states_at_the_fermi_level_per_eV_per_atom": 0.088, "mean_states_per_eV_per_atom_in_ranges_from_the_fermi_level": {"−1.5 to 0 eV": 0.15, "−0.3 to 0 eV": 0.12, "0 to 0.3 eV": 0.18, "0 to 1.5 eV": 0.39}, "shares_at_the_fermi_level_percent": {"Mn 3d": 67, "B 2p": 24, "the rest": 9}, "states_at_the_fermi_level_per_eV_per_atom_of_its_element": {"Mn 3d": 0.36, "B 2p": 0.032}}, "structure": {"cell": {"a": 7.128, "b": 9.15, "c": 3.201}, "sites": [["Mg", "4i", 0, 0.1962, 0], ["Mn", "4g", 0.3265, 0, 0], ["B", "4h", 0.1234, 0, 0.5], ["B", "4j", 0, 0.406, 0.5], ["B", "8q", 0.2245, 0.3412, 0.5]], "relaxed_in": "r²SCAN", "starting_structure": "a calculated one, made by putting other elements into a structure from the Materials Project or the Crystallography Open Database and relaxing it with the learned potential PET-OMat"}, "ground_state": {"method": "r²SCAN", "program": "our DFT code", "energy_above_hull_meV_per_atom": 7, "magnetic_order": "antiferromagnetic"}, "notes_on_the_results": {"notes": ["Within 1.5 eV of the Fermi level the density of states, per eV and atom and averaged over about 0.1 eV, is highest (0.68) at +1.00 eV. It stays above half of that from +0.38 to +1.28 eV. Within 1.5 eV of the Fermi level it is lowest (0.059) at −0.75 eV.", "The remaining notes are on the crystal's structure and ground state.", "The crystal lies 7 meV per atom above another structure of this formula, one from OQMD in space group Pbam."]}, "run_times": {"this_property": ["Our DFT code, r²SCAN single point with density of states (12 atoms, 539 k-points, 2,880-point k-mesh for the density of states, spin-polarised): 74 s on 16 vCPUs (AMD EPYC)."]}}